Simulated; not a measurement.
{"formula": "VCrB", "space_group": "Cmcm", "property": "magnetic ground state among collinear orders", "method": {"name": "r²SCAN", "program": "dft", "known_error": "On metals of V to Ni other than oxides and halides in our tests, it told rightly whether a magnet has a net moment or is an antiferromagnet in 82 of 96, made strong magnets' net moments 14% too large on average, and gave moments to 13 of 22 that have no magnetic order. Its competing phases and elements may have used any of our builds. Put on one zero, their energies agreed within 0.13 meV per atom in nine of ten, but about one magnetic run in fifty ended in another state."}, "notes": ["The moments are spins alone, and a site's is that within a sphere whose radius is about 0.4 of its atom's shortest bond.", "r²SCAN puts the magnetic metals Cr, Fe and Co too low in energy beside many of their compounds, so one that has been made can seem unstable, most of all where that element is among its competing phases.", "Plain r²SCAN's moments in the antiferromagnetic metals that we tested were about right where the measured ones are large, but 1 to 2 μB too high where those are about 2 μB or less. Plain r²SCAN also gives moments, small or large, to many metals that have no magnetic order."], "caution": "Some of these results are doubtful; see the notes after them.", "structure": {"cell": {"a": 2.988, "b": 13.842, "c": 2.959}, "sites": [["V", "4c", 0, 0.0862, 0.25], ["Cr", "4c", 0, 0.2994, 0.25], ["B", "4c", 0, 0.4652, 0.25]], "relaxed_in": "r²SCAN", "starting_structure": "a calculated one from the Alexandria database"}, "values": {"magnetic_order": "antiferromagnetic", "kind_of_order_is_decided_in_this_method": true, "net_moment_μB_per_formula_unit": 0.0, "site_moments_μB": {"V": [0.64, -0.64], "Cr": [1.85, -1.85]}, "list_of_orders": [{"order": "the ground state's order (spins opposed in all of the Cr–Cr pairs at 2.51 Å and all at 5.75 Å)", "energy_meV_per_magnetic_atom": -86}, {"order": "spins opposed in all of the Cr–Cr pairs at 2.51 Å and none at 5.75 Å", "energy_meV_per_magnetic_atom": -78}, {"order": "no moments", "energy_meV_per_magnetic_atom": 0}]}, "ground_state": {"method": "r²SCAN", "program": "dft", "energy_above_hull_meV_per_atom": 81}, "notes_on_the_results": {"notes": ["By their coarse meshes of k-points, the list's energies can be several meV off.", "Spins are opposed in all of the Cr–Cr pairs at 2.51 Å and in all of the Cr–V pairs at 2.63 Å. The spins form alternating (001) layers, 1.5 Å apart.", "This is the lowest state found from 23 collinear starts. The list's distances and energies, per V or Cr atom, are from rougher runs with fewer k-points, on one structure close to the final one. With the two compared states relaxed and with the full k-points, this state lies 55 meV per V or Cr atom below the state without moments."]}}